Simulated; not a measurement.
{"formula": "ScIrPtSn", "space_group": "F-43m", "property": "optical response and colour of a metal", "method": {"name": "r²SCAN", "program": "dft", "known_error": "In our tests on 21 metals, its reflectance near 633 nm missed the measured one by 4 percentage points in the median, but by 19 to 28 in copper, TiN and AuAl₂, and in an earlier test by 38 in VN."}, "notes": ["The spectrum is that of independent particles, without local fields or spin–orbit coupling. The free electrons' damping isn't calculated, but taken as 0.1 eV. The transitions between bands are smeared by 0.1 eV, and their lifetimes, which would smooth peaks and dips, are left out.", "A reflectance is a flat surface's at normal incidence, and the colour is that of its mirror reflection in daylight. They and ε are means over polarisations. The film is free-standing and has that mean ε, and the sunlight is AM1.5G. The sphere is far smaller than the wavelength, and a value for a range is a mean over photon energy. The dip is the lowest clear local minimum from 390 to 750 nm, and its place is only rough.", "The lowest plasmon is taken as the first energy at which ε₁ rises through zero with an ε₂ under 2, or under 5 if that zero is sharp. The strongest peak of energy loss can lie far higher. Over 8 eV ε₁ often grazes zero, so the plasmon can be many eV wide, and another zero could have counted. Its energy hasn't been tested against measurement."], "values": {"unscreened_plasma_energy_of_free_electrons_eV": 5.21, "lowest_plasmon_eV": 13.46, "interband_onset_eV": null, "reflectance_percent": {"450 nm": 37, "550 nm": 41, "633 nm": 41, "650 nm": 42}, "permittivity_at_633_nm": {"ε1": 1.4, "ε2": 11}, "dip_in_reflectance": {"wavelength_nm": 450, "reflectance_percent": 37}, "interband_ε2": {"0.5 eV": 77, "0.75 eV": 41, "1 eV": 35, "1.25 eV": 17, "1.5 eV": 11, "2 eV": 11, "3 eV": 12, "5 eV": 14}, "colour_CIELAB": {"L*": 69, "a*": 1, "b*": 3, "C*": 3}, "sunlight_absorbed_by_an_opaque_piece_percent": 44, "daylight_through_a_10_nm_film_percent": 38, "absorption_of_a_small_sphere_in_water_um2_per_um3": {"400 to 700 nm": 16, "700 to 1350 nm": 8.0}, "mean_interband_ε2_from_800_to_2500_nm": 32}, "structure": {"cell": {"a": 6.504}, "sites": [["Sc", "4a", 0, 0, 0], ["Ir", "4c", 0.25, 0.25, 0.25], ["Pt", "4d", 0.75, 0.75, 0.75], ["Sn", "4b", 0.5, 0.5, 0.5]], "relaxed_in": "r²SCAN", "starting_structure": "a calculated one from the Alexandria database"}, "ground_state": {"method": "r²SCAN", "program": "dft", "energy_above_hull_meV_per_atom": 149, "magnetic_order": "none"}, "notes_on_the_results": {"notes": ["The mean ε₁ first rises through zero at 1.85 eV, but with an ε₂ of 11 that is too damped to count as a plasmon. The lowest zero that is sharp, or has little loss, is the plasmon at 13.46 eV.", "Up to 8 eV, the mean ε₂ of the transitions between bands has local peaks of 79 at 0.5 eV, 15 at 3.4 eV, 15 at 4.7 eV and 9.2 at 7.1 eV. It is already over 1 at 0.3 eV, the lowest energy that is looked at, so no onset is given. A clear window, in which it stays under 1 just above the plasmon, is looked for only where the plasmon lies under 5 eV.", "The absorption of a small sphere of it in water has no strong, clear peak between 0.5 and 5 eV, but rises to 35 μm² per μm³ by 5 eV. The sphere's plasmon needs ε₁ near −3.5 and a small ε₂."]}, "run_times": {"this_property": ["r²SCAN single point with independent-particle optics (4 atoms, 1,024 k-points, 68 bands, k·p interpolation between the k-points): 39 s on 4 vCPUs (Intel Xeon)."]}}